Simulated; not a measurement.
{"formula": "Cd(OH)2", "space_group": "P-3m1", "property": "electronic permittivity and Born charges", "method": {"name": "HSE06 perturbation theory, with the ions held, on the structure from r²SCAN+rVV10", "program": "dft", "known_error": "In our tests of HSE06 on 19 crystals without moments, the electronic permittivity was typically 2% from the measured one, and at worst 35% too low, but no tested crystal was molecular or hydrogen-bonded."}, "notes": ["The indices and the reflectance, at normal incidence, hold well below the gap and above the vibrations, and the polarisability is by Clausius and Mossotti's relation. A single permittivity is a mean over directions, and the single index and the reflectance follow from the mean electronic permittivity. The principal indices are listed lowest first, and the birefringence is their spread.", "Tensors have x along a and y in the plane of a and b, and a Born tensor is that of the atom at its site's listed position, with a row for each direction of the field.", "The structure's stability wasn't tested in HSE06.", "The remaining notes are on the crystal's structure and ground state.", "The gap of an oxide of Zn, Cd, In or tetravalent Sn in r²SCAN+rVV10 is often half the real one."], "structure": {"cell": {"a": 3.502, "c": 4.568}, "sites": [["Cd", "1a", 0, 0, 0], ["O", "2d", "1/3", "2/3", 0.2418], ["H", "2d", "1/3", "2/3", 0.4532]], "relaxed_in": "r²SCAN+rVV10", "starting_structure": "a calculated one from the Materials Project"}, "values": {"electronic_permittivity": 3.06, "refractive_index": 1.75, "principal_refractive_indices": [1.665, 1.788, 1.788], "birefringence": 0.124, "reflectance_below_the_gap": 0.074, "electronic_polarisability_Å3_per_formula_unit": 4.71, "electronic_permittivity_tensor": [[3.2, 0, 0], [0, 3.2, 0], [0, 0, 2.77]], "born_charges_e": [{"site": "Cd", "mean": 2.35, "tensor": [[2.53, 0, 0], [0, 2.53, 0], [0, 0, 1.99]]}, {"site": "O", "mean": -1.54, "tensor": [[-1.63, 0, 0], [0, -1.63, 0], [0, 0, -1.38]]}, {"site": "H", "mean": 0.37, "tensor": [[0.36, 0, 0], [0, 0.36, 0], [0, 0, 0.38]]}]}, "measured": ["Measured: refractive index 1.7 (at 589 nm, least principal value).", "Measured: refractive index 1.7 (at 589 nm, along c)."], "ground_state": {"method": "r²SCAN+rVV10", "program": "dft", "energy_above_hull_meV_per_atom": 0, "magnetic_order": "none"}, "run_times": {"this_property": ["HSE06 single point (5 atoms, 100 k-points): 6 s on 16 vCPUs (AMD EPYC).", "HSE06 DFPT permittivity and Born charges with their ground state (5 atoms, 100 k-points, further k-points of its own for the field's response): 10 s on 16 vCPUs (AMD EPYC).", "Together these used 4.3 vCPU-minutes."]}}